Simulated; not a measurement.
{"formula": "MgZnSe2", "space_group": "Pna2_1", "property": "point defect", "of": {"defect": "interstitial Mg"}, "method": {"name": "r²SCAN+rVV10 supercell at one k-point, searched from several starting structures in PBEsol, corrected for its size, and set against HSE06's band edges", "program": "VASP 6.6.1, with our DFT code for the band edges and the permittivity, and pydefect 0.10.1 for the correction"}, "notes": ["Charges from +2 to 0 were calculated, in a supercell of 48 atoms whose images lie 9.7 Å apart. There, at one mean-value k-point, away from Γ, VASP relaxed seven defect structures with PBEsol, and then, with r²SCAN+rVV10, the best at each charge that the defect held. A relaxation stops, often at its first step in the second functional, once it is predicted to gain under 4 meV more in the first or 8 meV in the second, and that gain is counted. One that runs out of steps may have up to 50 meV left. The size correction (after Kumagai and Oba) uses a static permittivity of 7.7 to 8.1 by axis.", "Only its likeliest places were calculated, so a lower one may have been missed. Only the nearest neighbours are listed, so longer bonds may be left out. HSE06 often makes so wide a gap too narrow, by a few tenths of an eV or, in the widest, by over 2 eV, so levels may lie further from one edge or both than is given, and one just inside the true gap may be missed. The edges' error also passes into the formation energies of charged states, and of those with a shallow or localised carrier.", "The remaining notes are on the crystal's structure and ground state.", "The gap in r²SCAN+rVV10 is typically 20 to 30% too narrow, by our tests."], "caution": "Some of these results are doubtful; see the notes after them.", "structure": {"cell": {"a": 7.081, "b": 8.201, "c": 6.677}, "sites": [["Mg", "4a", 0.0867, 0.1235, 0], ["Zn", "4a", 0.0802, 0.6258, 0.0021], ["Se", "4a", 0.0743, 0.6182, 0.3691], ["Se", "4a", 0.0912, 0.1324, 0.3847]], "relaxed_in": "r²SCAN+rVV10", "starting_structure": "a calculated one from the Alexandria database"}, "values": {"host_band_gap_eV": 3.12, "stable_charges": [2, 1], "further_charges_may_be_stable": true, "transition_levels": [{"charges": "+2/+1", "above_valence_band_eV": null, "below_conduction_band_eV": null}], "formation_energy_with_fermi_level_at_valence_band_top_eV": {"+2": -1.55, "+1": null}, "formation_energy_with_fermi_level_in_mid_gap_eV": 1.57, "growth_for_these_energies": {"favours_the_defect": "most", "chemical_potentials_from_elements_at_0_K_eV": {"Mg": -1.29}, "in_equilibrium_with": ["the phases into which the crystal would decompose, in its place", "elemental Zn", "solid MgSe from the Materials Project", "solid ZnSe from the Materials Project"]}, "opposite_growth": {"chemical_potentials_from_elements_at_0_K_eV": {"Mg": -2.88}, "in_equilibrium_with": ["the phases into which the crystal would decompose, in its place", "solid MgSe from the Materials Project", "solid MgSe₂ from the Materials Project"], "adds_to_formation_energy_eV": 1.59}, "unpaired_electrons": {"+2": 0, "+1": 1}}, "ground_state": {"method": "r²SCAN+rVV10", "program": "our DFT code", "energy_above_hull_meV_per_atom": 24, "magnetic_order": "none"}, "notes_on_the_results": {"notes": ["Aligned by the mean electrostatic potential, HSE06's valence-band top lies 0.33 eV below r²SCAN+rVV10's, and its conduction-band bottom 0.15 eV above r²SCAN+rVV10's, whose gap is 2.64 eV with the supercell's settings. Unless it is said below, a deep level stays put while those edges move, so its depth changes by that edge's shift.", "It isn't known whether the defect can turn negative.", "At a charge of +2, it has 6 Se at 2.67 to 2.93 Å, 1 Zn at 2.84 Å and 2 Mg at 2.92 to 2.99 Å. At a charge of +1 the defect has the localised electron. 43% of its orbital is on one Zn, with 34% in all on three Se nearby. The Zn's 4 bonds to Se, of 2.35 to 2.52 Å, lengthen by between 0.03 and 0.42 Å. The Zn moves 0.39 Å relative to those neighbours.", "At a charge of 0 it or the atoms near it can rearrange, but the best such structure that was found misses being stable by 0.12 eV where it comes nearest: it has 3 Se at 2.51 to 2.77 Å, 2 Mg at 2.77 Å and 1 Zn at 2.82 Å.", "These energies put the crystal 24 meV per atom above its competing phases of other formulas, which is within the functional's error, so it is taken as level with them, which narrows the chemical potentials' range or fixes them. From its element at 0 K, whatever else that would form, it costs 1.29 eV less.", "The following capture's numbers are only for information, and aren't settled, since the energy of one of its two charges isn't. At a charge of +1 the defect can capture a hole from the valence-band top, which frees 2.74 eV. The atoms then move, by 6.3 amu^½ Å in mass-weighted distance, and give 0.88 eV to phonons, so the emission peaks at 1.86 eV. Of that relaxation, 0.12 eV is the correction for the cell's size, mostly for the ions' polarisation beyond it. The motion and its forces are only those within the cell. By the forces that set off that motion, the phonons' mean energy is 19 meV, and so the Huang–Rhys factor is 45. That makes the band 0.31 eV wide at half its height in the cold, and 0.51 eV at 300 K. The two states' parabolas cross 0.99 eV up, which is the classical barrier to capture without light. Any error in HSE06's gap passes into these energies.", "These further numbers aren't settled. By r²SCAN+rVV10's own states, at +2, +1 and 0, without the trapped one, (+1/0) lies 0.05 eV inside the conduction band.", "At a charge of +1 the electron is loosely trapped. In our tests such ones came out up to 1.1 eV deeper than in HSE06, so that charge's energy and levels aren't settled. Whether a charge more negative than +1 is stable isn't known, since that turns on an energy that this method can't give.", "These numbers aren't settled, and are only for information. With the Fermi level at the valence-band top, the formation energy came out at 1.19 eV at a charge of +1 and 4.27 eV or less at 0. A bound isn't a run's energy, but that of the next charge with a weakly bound carrier added. A localised carrier's energy is from an orbital of the distorted cell without it, and moves with its band edge from r²SCAN to HSE06. Counted from the valence-band top, the runs put the level (+2/+1) at 2.74 eV.", "With the Fermi level less than 0.78 eV above the valence-band top its energy is below zero, so it would form until it had pushed the Fermi level back."], "on_the_method": {"known_error": "This sort of defect wasn't checked systematically, but donors' levels deeper than 0.1 eV were 0.4 eV from measured ones on average, and anion vacancies' 0.6 eV; formation energies were 0.5 eV off for Schottky and Frenkel pairs, nearly all in halides, and a like calculation of neutral oxygen vacancies was 0.8 eV off."}}, "run_times": {"this_property": ["Our DFT code, r²SCAN single point, 2 runs (16 atoms): 19 s (36 k-points) and 34 s (96 k-points) on 4 vCPUs (AMD EPYC).", "Our DFT code, r²SCAN single point with band energies (16 atoms, 36 k-points, bands at 72 k-points): 19 s on 16 vCPUs (AMD EPYC).", "Our DFT code, r²SCAN single point with band energies (16 atoms, 36 k-points, bands at 5 k-points): 22 s on 4 vCPUs (AMD EPYC).", "Our DFT code, HSE06 single point (16 atoms, 36 k-points): 2.2 min on 16 vCPUs (AMD EPYC).", "Our DFT code, r²SCAN single point with band energies (16 atoms, 54 k-points, bands at 4 k-points): 27 s on 4 vCPUs (AMD EPYC).", "Our DFT code, r²SCAN DFPT Γ-point phonons, permittivity and Born charges with their ground state (16 atoms, 48 k-points, further k-points of its own for the field's response): 2.1 min on 16 vCPUs (AMD EPYC).", "pydefect, finite-size charge corrections, 10 runs: 2 to 6 s each on 4 vCPUs, summing to 36 s.", "Its runs, timed or not, include those on the perfect crystal, and any on an element, but not those behind its hull of competing phases."]}}